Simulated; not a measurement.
{"formula": "Ni3Fe(PO4)4", "space_group": "Pm", "property": "Bader charges", "method": {"name": "r²SCAN+U (U = 2.4 eV on Ni and 2.5 eV on Fe), with Bader's analysis of the density", "program": "our DFT code", "known_error": "In our tests on over 100 crystals, our DFT code's and VASP's mean charges of an element differed by 0.01 e in the median, and by about 0.3 e at most, in perchlorates, where our DFT code's match a calculation with all the electrons."}, "notes": ["Sites are numbered by element in the order of the structure's list, and are given only where an element's atoms differ by 0.05 e or more.", "A Bader charge is not an oxidation state: in a salt it's usually smaller, and in an alloy it also counts how the atoms share the space.", "Our own script averages the atoms' charges, and gives any maximum of the density on a bond between two like atoms of a non-metal or metalloid to those atoms.", "Electrons between the atoms, as in an electride, count as an atom's unless the density has a maximum there.", "The remaining notes are on the crystal's structure and ground state.", "r²SCAN+U can choose the wrong magnetic order, or give one to a crystal that really has none."], "caution": "The crystal's structure or ground state is in some doubt; see the notes after the results.", "values": {"mean_charges_e": {"Ni": 1.55, "Fe": 2.04, "P": 3.86, "O": -1.38}, "charges_of_unlike_sites_e": {"O1": -1.37, "O2": -1.34, "O3": -1.36, "O4": -1.36, "O5": -1.42, "O6": -1.38, "O7": -1.46, "O8": -1.36, "O9": -1.4, "O10": -1.36, "O11": -1.43, "O12": -1.36}, "mean_basin_volumes_Å3": {"Ni": 8.2, "Fe": 7.6, "P": 2.8, "O": 13.5}}, "structure": {"cell": {"a": 4.713, "b": 5.69, "c": 9.635, "beta": 90.23}, "sites": [["Ni", "1a", 0, 0, 0], ["Ni", "1a", 0.3647, 0, 0.5021], ["Ni", "1b", 0.5002, 0.5, 0.9514], ["Fe", "1b", 0.8721, 0.5, 0.4532], ["P", "1a", 0.5431, 0, 0.8188], ["P", "1a", 0.8235, 0, 0.3171], ["P", "1b", 0.0476, 0.5, 0.1311], ["P", "1b", 0.32, 0.5, 0.6406], ["O", "1a", 0.1439, 0, 0.3383], ["O", "1a", 0.2224, 0, 0.8379], ["O", "1a", 0.5988, 0, 0.6632], ["O", "1a", 0.767, 0, 0.1613], ["O", "1b", 0.1021, 0.5, 0.2866], ["O", "1b", 0.2564, 0.5, 0.7949], ["O", "1b", 0.635, 0.5, 0.6147], ["O", "1b", 0.7267, 0.5, 0.1121], ["O", "2c", 0.165, 0.2921, 0.5647], ["O", "2c", 0.2012, 0.2897, 0.0592], ["O", "2c", 0.6735, 0.2102, 0.3903], ["O", "2c", 0.6983, 0.2095, 0.8915]], "relaxed_in": "r²SCAN+U (U = 2.4 eV on Ni and 2.5 eV on Fe)", "starting_structure": "a calculated one from the Alexandria database"}, "ground_state": {"method": "r²SCAN+U", "program": "our DFT code", "energy_above_hull_meV_per_atom": 117, "magnetic_order": "ferromagnetic"}, "notes_on_the_results": {"notes": ["The remaining notes are on the crystal's structure and ground state.", "The ground state's Fermi level lies about 0.7 eV below a gap of about 1.7 eV, with 3 holes between them for every 24 atoms.", "The crystal comes out as a metal with its U, which suits insulators: a U favours moments, and an order of charges or orbitals that would open a gap can be missed."]}, "run_times": {"this_property": ["Our DFT code, r²SCAN+U single point with Bader charges (24 atoms, 392 k-points, spin-polarised): 3.4 min on 16 vCPUs (AMD EPYC)."]}}